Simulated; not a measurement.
{"formula": "Th2O(AsO3)(AsO4)", "space_group": "Cm", "property": "refractive index and optical absorption", "method": {"name": "r²SCAN by independent particles, moved to HSE06's gap, without excitons, local fields, phonons or spin–orbit coupling", "program": "dft", "known_error": "In our tests on 54 crystals with direct gaps over 1.2 eV, it missed the refractive index measured below the gap by 3% on average, while Abbe numbers were about a quarter too high, and absorption near the edge was often only half the measured."}, "notes": ["Coordinates of k are in the reciprocal axes of the conventional cell.", "The remaining notes are on the crystal's structure and ground state.", "The gap in r²SCAN is typically 20 to 30% too narrow, by our tests."], "structure": {"cell": {"a": 9.202, "b": 7.294, "c": 6.777, "beta": 126.01}, "sites": [["Th", "2a", 0, 0, 0], ["Th", "2a", 0.4809, 0, 0.7128], ["As", "2a", 0.5022, 0, 0.2326], ["As", "2a", 0.9577, 0, 0.4836], ["O", "2a", 0.1444, 0, 0.4648], ["O", "2a", 0.3226, 0, 0.2459], ["O", "2a", 0.6642, 0, 0.5329], ["O", "2a", 0.763, 0, 0.9843], ["O", "4b", 0.016, 0.1787, 0.7055], ["O", "4b", 0.4949, 0.1747, 0.0626]], "relaxed_in": "r²SCAN", "starting_structure": "a calculated one from the Alexandria database"}, "values": {"refractive_index_at_long_wavelengths": 1.91, "electronic_permittivity": 3.66, "refractive_index_at_589_nm": 1.95, "refractive_index_at_589_nm_by_polarisation": {"along b": 1.91, "at 60° from a": 1.93, "at 24° from c": 2.0}, "birefringence_at_long_wavelengths": 0.081, "birefringence_at_589_nm": 0.086, "abbe_number": 38, "onset_of_direct_absorption_at_1_per_μm_eV": 4.89, "onset_above_band_gap_eV": 0.17, "onset_of_direct_absorption_at_10_per_μm_eV": 4.98, "direct_absorption_at_589_nm_per_μm": 0, "efficiency_of_an_ideal_solar_cell_0.5_μm_thick_by_direct_absorption_percent": 0.0}, "ground_state": {"method": "r²SCAN", "program": "dft", "energy_above_hull_meV_per_atom": 58, "magnetic_order": "none"}, "notes_on_the_results": {"notes": ["Every transition is moved up by 1.00 eV, which makes the least direct gap 4.89 eV, as in HSE06. The band gap in HSE06 is 4.71 eV, and without phonons nothing is absorbed between the two.", "The transition across r²SCAN's least direct gap, at a point near k = (0.45, 0.01, 0.17), is weak: its Kane energy 2|p|²/m is 0.40 eV, as a mean over polarisations. The first transition at that point whose mean Kane energy is 1 eV or more lies 2.39 eV higher. But absorption is strong just above that gap, so the transition across the least direct gap doesn't describe the edge.", "The polarisations' onsets lie close together: their spread, from where one reaches 1 per μm to where all do, is 0.04 eV.", "Up to 12 eV, the mean ε₂, smoothed by 0.1 eV, has peaks of 1.3 at 5.1 eV, 5.3 at 8.2 eV, 4.6 at 9.3 eV and 4.5 at 10.9 eV.", "The onsets share the error of HSE06's gap. In our tests on crystals other than halides to which it gave 4 to 6 eV, HSE06 missed 14 measured band gaps by 0.4 eV on average, nearly always too narrow, and 28 edges of absorption by as much, either way."]}, "run_times": {"this_property": ["HSE06 single point with band energies (12 atoms, 32 k-points, bands at 6 k-points): 22 s on 16 vCPUs (Intel Xeon).", "r²SCAN single point with independent-particle optics (12 atoms, 100 k-points, 114 bands, k·p interpolation between the k-points): 2.0 min on 4 vCPUs (Intel Xeon).", "r²SCAN single point with independent-particle optics (12 atoms, 100 k-points, 1 k-point for the optics, 47 empty bands): 18 s on 4 vCPUs (AMD EPYC).", "Together these used 15 vCPU-minutes."]}}